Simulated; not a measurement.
{"formula": "ScIrAl", "space_group": "Pnma", "property": "orbital make-up of the electronic states", "method": {"name": "r²SCAN, with Löwdin's projections of the states", "program": "our DFT code", "known_error": "In our tests on 61 crystals, our DFT code and VASP agreed within 0.05 eV on a centre and 1 point on a share nine times in ten, but another choice of orbitals often changes a share by 10 to 60% of itself, and typically moves a centre by 0.1 eV, or by 0.3 for an early metal's d and 0.7 for a metal's p."}, "notes": ["Our DFT code projects the states on free atoms' orbitals, made orthogonal by Löwdin's method, and our own script averages over energy, so counts and shares are approximate.", "A shell's centre is the mean energy of the middle 80% of its filled states, over all its element's atoms, and its marks are the means around their 10% and 90% points. Its count includes its share of the bonds, so a formally empty shell has one too.", "Energies are from the Fermi level, and states are counted down to −12 eV, or −17 for Sc 3d and Al 3p. A shell may have gaps between its marks, so its centre is a mean and needn't be a level. Weight in a distant band can pull a mark far out, and the centre too.", "Densities of states are of both spins, and are converged to about 5%, except beside narrow peaks and in dips. Those at the Fermi level are averaged over about 0.1 eV, so beside a steep edge they take in its tail.", "The rest of the states lies in shells that aren't named, such as most elements' outer s, or in no orbital, as between the atoms. Most metals' empty p shells aren't projected on, so their neighbours' counts and shares take in part of that weight.", "The d shell of Sc is wide enough to take in part of the neighbours' states, so its weight in the filled states and at the Fermi level can be too high.", "These states are calculated without spin–orbit coupling, which would split Ir 5d."], "caution": "The crystal's structure or ground state is in some doubt; see the notes after the results.", "structure": {"cell": {"a": 6.702, "b": 4.363, "c": 7.032}, "sites": [["Sc", "4c", 0.0118, 0.25, 0.1915], ["Ir", "4c", 0.3321, 0.25, 0.9434], ["Al", "4c", 0.1993, 0.25, 0.6127]], "relaxed_in": "r²SCAN", "starting_structure": "a calculated one from the Open Quantum Materials Database"}, "values": {"filled_shells": {"Sc 3d": {"electrons_per_atom": 1.8, "centre_eV": -2.15, "lower_mark_eV": -5.2, "upper_mark_eV": -0.2}, "Ir 5d": {"electrons_per_atom": 8.2, "centre_eV": -2.91, "lower_mark_eV": -4.5, "upper_mark_eV": -1.5}, "Al 3p": {"electrons_per_atom": 2.3, "centre_eV": -3.07, "lower_mark_eV": -5.8, "upper_mark_eV": -0.4}}, "states_at_the_fermi_level_per_eV_per_atom": 0.64, "mean_states_per_eV_per_atom_in_ranges_from_the_fermi_level": {"−1.5 to 0 eV": 0.55, "−0.3 to 0 eV": 0.75, "0 to 0.3 eV": 0.51, "0 to 1.5 eV": 0.46}, "shares_at_the_fermi_level_percent": {"Sc 3d": 42, "Al 3p": 31, "Ir 5d": 16, "the rest": 10}, "states_at_the_fermi_level_per_eV_per_atom_of_its_element": {"Sc 3d": 0.81, "Ir 5d": 0.31, "Al 3p": 0.6}}, "ground_state": {"method": "r²SCAN", "program": "our DFT code", "energy_above_hull_meV_per_atom": 63, "magnetic_order": "none"}, "notes_on_the_results": {"notes": ["Within 1.5 eV of the Fermi level the density of states, per eV and atom and averaged over about 0.1 eV, is highest (1.01) at the upper end of that range. Within 1.5 eV of the Fermi level it is lowest (0.20) at +0.70 eV.", "The remaining notes are on the crystal's structure and ground state.", "Another structure of this formula, one from OQMD in space group Pnma too but with its atoms arranged differently, lies 42 meV per atom below the crystal."]}, "run_times": {"this_property": ["Our DFT code, r²SCAN single point with density of states (12 atoms, 240 k-points, 1,500-point k-mesh for the density of states): 26 s on 16 vCPUs (AMD EPYC)."]}}